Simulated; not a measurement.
{"formula": "Ba2GaSb2", "space_group": "Ibam", "property": "relaxed structure and formation energy", "method": {"name": "r²SCAN+rVV10", "program": "dft"}, "notes": ["A learned potential took the relaxation's first steps, and DFT finished it. No distortion of lower symmetry was looked for, except any that an order of spins or orbitals brings, so the crystal may be unstable against one.", "The values with spin–orbit coupling rest on a further run, with no atom moved. All the others leave it out.", "The hull is built from a list of measured and predicted phases of these elements, in the same method. Most of those were relaxed by a learned potential and then loosely by DFT, which in a few left the potential's cell as it was.", "The states at the Fermi level are averaged over about 0.1 eV.", "The formation energy is relative to bcc Ba, α-Ga and rhombohedral Sb.", "Our list of phases has no other structure of this formula, so none was compared."], "structure": {"cell": {"a": 7.193, "b": 14.219, "c": 7.082}, "sites": [["Ba", "8j", 0.2029, 0.3628, 0], ["Ga", "4a", 0, 0, 0.25], ["Sb", "8j", 0.2104, 0.1146, 0]], "relaxed_in": "r²SCAN+rVV10", "before_relaxation": {"source": "a calculated one from the Alexandria database", "space_group": "Ibam", "cell": {"a": 7.286, "b": 14.377, "c": 7.169}, "sites": [["Ba", "8j", 0.2021, 0.3632, 0], ["Ga", "4a", 0, 0, 0.25], ["Sb", "8j", 0.2103, 0.1154, 0]]}}, "values": {"formation_energy_eV_per_atom": -0.993, "energy_above_hull_meV_per_atom": 63, "cohesive_energy_eV_per_atom": 3.61, "band_gap_eV": 0.0, "states_at_fermi_level_per_eV_per_atom": 0.38, "unenhanced_sommerfeld_coefficient_mJ_per_K2_per_mol_of_atoms": 0.9, "density_g_per_cm3": 5.39, "volume_Å3_per_atom": 36.22, "magnetic_order": "none", "formation_energy_with_spin_orbit_eV_per_atom": -0.995, "band_gap_with_spin_orbit_eV": 0.0, "states_at_fermi_level_with_spin_orbit_per_eV_per_atom": 0.38, "dimensions_of_bonding": 3, "is_polar": false, "nearest_neighbours_Å": {"Ga–Sb": 2.84, "Ba–Ga": 3.39}, "neighbours": {"Ba": "2 Ga at 3.39 Å and 6 Sb at 3.53 to 3.67 Å", "Ga": "4 Sb at 2.84 Å and 4 Ba at 3.39 Å", "Sb": "2 Ga at 2.84 Å (77° apart) and 6 Ba at 3.53 to 3.67 Å"}, "shortest_distances_of_other_pairs_Å": {"Ga–Ga": 3.54}, "lowest_mixture_of_other_formulas": [{"formula": "Ba3GaSb3", "space_group": "Pnma", "share_of_atoms": 0.875, "formation_energy_eV_per_atom": -1.123, "structure_is_from": "the Materials Project"}, {"formula": "BaGa4", "space_group": "I4/mmm", "share_of_atoms": 0.062, "formation_energy_eV_per_atom": -0.527, "structure_is_from": "the Materials Project"}, {"formula": "BaGa2Sb2", "space_group": "Pnma", "share_of_atoms": 0.062, "formation_energy_eV_per_atom": -0.664, "structure_is_from": "the Materials Project"}], "energy_above_that_mixture_meV_per_atom": 63}, "notes_on_the_results": {"notes": ["No moments survive from a start with parallel spins."], "on_the_method": {"known_error": "On compounds with a large volume per atom in our tests, it missed measured formation enthalpies by 0.06 eV per atom and volumes by 1.7% on average. Its competing phases and elements may have used any of our builds. Put on one zero, their energies agreed within 0.13 meV per atom in nine of ten, but about one magnetic run in fifty ended in another state."}}, "run_times": {"relaxation_and_ground_state": ["The learned potential PET-MAD, first guess at the structure, which DFT may not use (10 atoms): 14 s on 4 vCPUs (AMD EPYC).", "r²SCAN+rVV10 single point, 2 runs (10 atoms): 12 s (96 k-points, light settings) and 15 s (32 k-points, spin-polarised) on 4 vCPUs (AMD EPYC).", "r²SCAN+rVV10 single point (10 atoms, 96 k-points, spin-polarised, light settings): 8 s on 16 vCPUs (AMD EPYC).", "r²SCAN+rVV10 relaxation, 2 runs (10 atoms): 11 s (245 k-points, 2 steps) and 15 s (135 k-points, 6 steps) on 16 vCPUs (AMD EPYC).", "r²SCAN+rVV10 single point with band energies (10 atoms, 128 k-points, bands at 115 k-points): 13 s on 16 vCPUs (AMD EPYC).", "r²SCAN+rVV10 single point with density of states (10 atoms, 48 k-points, 384-point k-mesh for the density of states): 12 s on 16 vCPUs (AMD EPYC).", "r²SCAN+rVV10+SOC single point with density of states (10 atoms, 48 k-points, 384-point k-mesh for the density of states): 29 s on 16 vCPUs (AMD EPYC).", "Together these used 26 vCPU-minutes."]}}